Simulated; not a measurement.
{"formula": "WSb2O6", "space_group": "P-1", "property": "point defect", "of": {"defect": "Cl on O's site", "site": ["O", "2i", 0.3079, 0.1173, 0.4354]}, "method": {"name": "HSE06 supercell at one k-point, with the atoms held where r²SCAN left them after a search in PBEsol, and corrected for its size", "program": "VASP 6.6.1, with our DFT code for the band gap and the permittivities, and pydefect 0.10.1 for the correction"}, "notes": ["Charges from +1 to −1 were calculated, in a supercell of 72 atoms whose images lie 10.0 Å apart. There, at one mean-value k-point, away from Γ, VASP relaxed twelve defect structures with PBEsol, and then, with r²SCAN, the best at each charge that the defect held. A relaxation stops, often at its first step in the second functional, once it is predicted to gain under 4 meV more in the first or 8 meV in the second, and that gain is counted. One that runs out of steps may have up to 50 meV left. The size correction (after Kumagai and Oba) uses a static permittivity of 19 to 76 by axis. Of three sites it is on the one that is lowest at a charge of +1, by 0.16 and 0.33 eV in PBEsol. Its other charges were started only there, and on another site its levels may differ. Of the twelve sites that O has, only three were calculated.", "Only the nearest neighbours are listed, so longer bonds may be left out.", "In such a compound of W, HSE06's gap may be too wide as well as too narrow, and the levels' depths err with it.", "The remaining notes are on the crystal's structure and ground state.", "The gap in r²SCAN is typically 20 to 30% too narrow, by our tests."], "caution": "Some of these results are doubtful; see the notes after them.", "values": {"host_band_gap_eV": 2.44, "stable_charges": [1, 0], "further_charges_may_be_stable": true, "transition_levels": [{"charges": "+1/0", "above_valence_band_eV": null, "below_conduction_band_eV": null}]}, "structure": {"cell": {"a": 7.471, "b": 7.501, "c": 10.252, "alpha": 70.81, "beta": 71.17, "gamma": 83.31}, "sites": [["W", "2i", 0.2277, 0.2714, 0.0107], ["W", "2i", 0.2681, 0.7734, -0.0002], ["Sb", "2i", 0.0683, 0.1255, 0.671], ["Sb", "2i", 0.1279, 0.5683, 0.6682], ["Sb", "2i", 0.3787, 0.9235, 0.3335], ["Sb", "2i", 0.425, 0.374, 0.3319], ["O", "2i", 0.0246, 0.7439, 0.9432], ["O", "2i", 0.0895, 0.7337, 0.1866], ["O", "2i", 0.1241, 0.8023, 0.434], ["O", "2i", 0.1942, 0.3774, 0.5635], ["O", "2i", 0.2424, 0.0895, 0.1852], ["O", "2i", 0.2504, 0.4747, 0.0599], ["O", "2i", 0.2453, 0.0253, 0.9435], ["O", "2i", 0.2659, 0.4031, 0.813], ["O", "2i", 0.3079, 0.1173, 0.4354], ["O", "2i", 0.3833, 0.69, 0.5626], ["O", "2i", 0.4011, 0.7576, 0.8147], ["O", "2i", 0.4749, 0.7541, 0.0577]], "relaxed_in": "r²SCAN", "starting_structure": "a calculated one from the Materials Cloud three-dimensional crystals database, as copied in the data set Massive Atomic Diversity"}, "ground_state": {"method": "r²SCAN", "program": "our DFT code", "energy_above_hull_meV_per_atom": 0, "magnetic_order": "none"}, "notes_on_the_results": {"notes": ["VASP then ran HSE06 on two of the defect's structures and on the perfect cell, with the atoms held. Those are the states that were stable in r²SCAN or might become so, and the hybrid hasn't tested any other charge. The valence-band top is the perfect cell's highest level, moved by r²SCAN's step from its k-point to the true top, and the gap of 2.4 eV is HSE06's by our DFT code. These values leave out spin–orbit coupling, which narrows the ground state's gap by 0.02 eV.", "A carrier is widely spread in the hybrid. In so small a cell its exchange with itself and the size correction then make its level too deep, so that isn't settled.", "As the Fermi level rises through the gap, the defect's charge goes from +1 to 0. (+1/0) isn't settled, and came out 2.31 eV above the valence-band top and 0.13 eV below the conduction-band bottom. No negative state was found to be stable in the gap.", "Counting from the valence-band top, the study from r²SCAN's energies, in the same gap, has (+1/0) shallow, about 0.011 eV from the conduction-band bottom by a hydrogen-like model.", "At a charge of +1, it has 3 Sb at 2.49 to 2.78 Å and 4 O at 2.86 to 3.02 Å, where O had 3 Sb at 1.99 to 2.51 Å and 4 O at 2.61 to 3.10 Å, and lies 0.3 Å off the site. At a charge of 0, with one unpaired electron and 88% of the atoms' spin on eight W, it has 3 Sb at 2.49 to 2.83 Å and 4 O at 2.86 to 3.02 Å, where O had 3 Sb at 1.99 to 2.51 Å and 4 O at 2.61 to 3.10 Å, and lies 0.3 Å off the site.", "At a charge of 0 a carrier has a wide orbital, which in so small a cell gains up to 0.13 eV too much by exchange with itself, so it may be bound that much less.", "At a charge of −1 the extra electrons spread widely from each of the search's usual starting structures that settled in PBEsol, whose conduction band lies too low. So four distorted starting structures were relaxed again at a k-point where that band lies 0.59 eV higher. None gave a settled structure with those electrons localised in the gap. A DX centre isn't ruled out."], "on_the_method": {"known_error": "Twenty donors' levels were 0.13 eV from measured ones on average, but the eight deeper than 0.1 eV were 0.3 off and the worst 1.2."}}, "run_times": {"this_property": ["Our DFT code, r²SCAN single point (36 atoms, 18 k-points): 23 s on 4 vCPUs (Intel Xeon 6975P-C).", "Our DFT code, HSE06 single point (36 atoms, 18 k-points): 93 s on 32 vCPUs (AMD EPYC).", "Our DFT code, r²SCAN single point with band energies (36 atoms, 45 k-points, bands at 4 k-points): 56 s on 4 vCPUs (Intel Xeon 6975P-C).", "Our DFT code, r²SCAN DFPT Γ-point phonons, permittivity and Born charges with their ground state (36 atoms, 40 k-points, further k-points of its own for the field's response): 6.6 min on 16 vCPUs (AMD EPYC).", "Our DFT code, r²SCAN DFPT Γ-point phonons with their ground state (36 atoms, 140 k-points): 23 min on 16 vCPUs (AMD EPYC).", "pydefect, finite-size charge corrections, 12 runs: 2 to 3 s each on 4 vCPUs, summing to 34 s.", "Its runs, timed or not, include those on the perfect crystal, and the semilocal search for the defect's structures."]}}